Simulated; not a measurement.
{"title": "Selective deposition: H₂ [hydrogen] on what Mo(NMe₂)₄ [tetrakis(dimethylamido)molybdenum] leaves on amorphous Ta₂O₅ with 4.7 OH per nm²", "notation": "A star marks what is bound to the surface. NMe₂ is dimethylamido. Where an atom is called the face's, it may be the fragment's.", "series": [{"series": "Selective deposition: H₂ [hydrogen] on what Mo(NMe₂)₄ [tetrakis(dimethylamido)molybdenum] leaves on each surface", "what_changes": "the surface"}, {"series": "Selective deposition: H₂ [hydrogen] on what each precursor leaves on amorphous Ta₂O₅ with 4.7 OH per nm²", "what_changes": "the precursor"}, {"series": "Selective deposition: each co-reactant on what Mo(NMe₂)₄ [tetrakis(dimethylamido)molybdenum] leaves on amorphous Ta₂O₅ with 4.7 OH per nm²", "what_changes": "the co-reactant"}], "method": {"slab": "The slab was cut from a glass that the learned potential PET-MAD-S 1.6 quenched from the melt, and that r²SCAN+rVV10 relaxed to zero stress. Its lower part is held, and carries three split water molecules. That potential placed the water, and annealed the slab, and r²SCAN+rVV10 then chose among several forms. It carries the product of the fastest first reaction that was found, O–H* + Mo(NMe₂)₄ → O–Mo(NMe₂)₃* + HNMe₂. For this record DFT relaxed all but the 49 held atoms of the slab's 129 (MoTa₂₄C₆H₂₉N₃O₆₆), in a periodic cell of 11.13 by 11.42 Å at 92° (1.27 nm²) that is 32.5 Å high.", "dft": "Plane-wave PAW DFT, with a cutoff of 540 eV (around which the plane waves fade out), the Γ point alone, Gaussian smearing of 0.01 eV and a dipole correction. Each gas is one molecule in a box, at the same cutoff. Structures were converged on r²SCAN+rVV10's own forces, to 0.03 eV/Å unless a doubt says otherwise, by our optimiser, in which a learned potential only chooses the next point. Each energy is then a single point with a search for lower electronic states, magnetic ones included. The values in HSE06-D3(BJ), optB88-vdW and rev-vdW-DF2 are such single points on r²SCAN+rVV10's structures, and not those methods' own minima or saddles. The values on a finer k-mesh are single points on the same structures. ωB97M-V was run only where r²SCAN+rVV10 gives the slab a gap of over 1.2 eV in all the states concerned.", "search_for_poses": "The bound state is the lowest unreacted one that the searches for reactions met, so only places near the reacting sites were tried.", "search_for_reactions": "The sorts of reaction were chosen by rule, from the molecule's groups and the face's sites. Each was searched with the potential PET-MAD (PET-MAD-S 1.6, learned from r²SCAN without spin), with D3(BJ) added, from many docked starts at a few sites of each kind, by climbing from half-made bonds and by driving them. A second search with a learned potential proposed further paths. DFT followed the likeliest paths of the likeliest sorts, going by their tops and by how firmly their products are held. A product is its own path's, and a lower one may lie at another site. A saddle has a negative curvature in DFT, and was followed down on both sides. No barrier was searched for between the gas, the bound state and a path's own start. A lower path, or another reaction altogether, may exist.", "warnings": "The optimiser's points go through the program's interface for dynamics, which can warn of a trajectory's energy whenever the search jumps to an unrelated structure. A real change of electronic state at a given structure shows against its single point, and is then listed as a doubt.", "states": "All of these are r²SCAN+rVV10's, unless a key names another method. An atom's number is its place in the cell, and a bonded neighbour is any atom within about 1.3 times the sum of the covalent radii, which at a saddle can be a mere contact. Energies count from the surface before the step, with any arriving gas far away. An imaginary wavenumber is from DFT's curvature along a direction that the optimiser's model gave, so its size is a lower limit. A slab's gap and edges are those of the whole thin slab at its k-points, surface states and underside included, so they aren't the material's own. Where a molecule has no bound empty level, its LUMO is a state of its box. The dipole is the whole cell's, and is positive where its positive end is on top. Lists of vibrations hold the other atoms still, and so can give a smaller imaginary one. Positions are those of the molecule and the atoms that hold it, with the vacuum along +z."}, "known_errors": ["This method's transition states missed our check against measurements: r²SCAN+rVV10 put 18 of 19, mostly of small molecules on silicon and metals, lower against the gas than experiments do, and was off by 0.38 eV on average (76% of their mean size, or 3.7 decades in a rate at 250 °C), and rev-vdW-DF2 by 0.30 eV (59%). A second check judged r²SCAN+rVV10's mean errors by pass marks that we fixed beforehand. Its measurements are mostly of small molecules, and its desorptions mostly of weakly bound ones, near 200 K. The 55 free-energy barriers to desorption from metals were 22% off, mostly too high, which passes, but is no better than guessing one value for all (rev-vdW-DF2 was 30% off, mostly too low, and misses). Without Au and Ag r²SCAN+rVV10's error is 32%, which would miss. The 31 on bare oxides and graphite were 18% off, which passes (rev-vdW-DF2 was 29% off, and misses). The 20 prefactors of desorption were 1.5 decades off, mostly too high, which only just passes, but is no better than guessing one value for all. The 16 free-energy barriers to a first reaction on metals were 26% off, mostly too low, which misses (rev-vdW-DF2 was 26% off, mostly too low, and misses). The 14 free-energy barriers to a layer's decomposition on metals were 51% off, mostly too high, which misses, and is no better than guessing one value for all (rev-vdW-DF2 was 50% off, and misses). The worst was four times too high, in a perfect layer that left its fragments no free site, and 3 more layers gave no value. The 10 chances that a precursor reacts at a collision were 4.2 decades off, too high in 8, which misses, and is no better than guessing one value for all (rev-vdW-DF2 was 4.0 decades off, too high in 8, and misses). About half of those references are our estimates from the dose that saturates a face, whereas the calculation is for its best site. The 12 chances that H₂ or CH₄ reacts at a collision with a metal were 1.6 decades off, too high in 12, which passes (rev-vdW-DF2 was 1.0 decades off, too high in 10, and passes). The 43 full layers' densities were 27% off, which misses. On metals the outcome was right for 42 of 43 molecules that react on heating, and 18 of 27 that leave whole, which misses. Another 5 of its slowest cases hadn't ended. No rate was checked for a precursor of Mo, Ru or Hf, on a native oxide, or for any precursor on a layer.", "In r²SCAN+rVV10, 39 bound states moved by 0.02 eV on average (1% of the binding), and by 0.2 eV at most. The tops of 34 fastest reactions moved by 0.11 eV (11% of the barrier): four were lower by 0.1 to 0.5 eV, and three were higher, the worst by 0.8 and 1.2 eV. Once a slower reaction's top fell by 0.5 eV, which made it the fastest. Both searches share their potentials and their rules for sites, so they can miss the same path.", "Outside the rates, energies are electronic ones, extrapolated to no smearing, with no zero-point, thermal or entropy terms and no spin–orbit coupling. They hold for this slab and coverage, and the slab's size wasn't varied for this case.", "The face is one ideal slab, without steps, defects or impurities other than any that its description names, and it carries one such molecule in each cell.", "These are calculated steps on ideal slabs, and no forecast of whether or where a film grows, even where the methods agree. A rule that we built on such steps called 22 of 50 published cases of selective deposition rightly (44%), where always saying “no selectivity” gets 25.", "The Ta₂O₅ slab isn't in its lowest form. The values here count from the slab as it was prepared, unless they say otherwise."], "doubts": ["This is one patch of 1.3 nm² of one glass, whose sites differ from each other and from other patches'.", "Some of these results are doubtful; see the notes after them."], "binding": {"value": {"quantity": "adsorption energy, which is negative where it binds. With its sign turned it's the barrier to desorption, if none lies in the way of adsorption", "eV": {"r²SCAN+rVV10": -0.23, "HSE06-D3(BJ)": 0.01, "optB88-vdW": -0.13, "rev-vdW-DF2": -0.16, "r²SCAN+rVV10 on a finer k-mesh": -0.24}, "agreement": "The slab's 4 methods with dispersion lie on both sides of zero, and span 0.24 eV, or 104% of r²SCAN+rVV10's value."}, "held_by": "2 bonds between its H and the face's Mo", "shortest_distances_Å": {"its H to the face's Mo": 1.75}, "its_most_stretched_bond": "H–H, by 27%", "states": {"the surface alone": {"bonded_neighbours_Å": {"Mo102": "N113 1.90, N104 1.92, N122 1.93, O82 1.96"}, "bader_charges_e": {"Mo102": 1.93}, "gap_eV": {"r²SCAN+rVV10": 0.75, "HSE06-D3(BJ)": 1.82}, "band_edges_from_the_vacuum_eV": {"r²SCAN+rVV10": {"highest_filled": -3.01, "lowest_empty": -2.26}, "HSE06-D3(BJ)": {"highest_filled": -3.86, "lowest_empty": -2.04}}, "dipole_e_Å": 0.8}, "the free molecule": {"bonded_neighbours_Å": {"H130": "H131 0.74", "H131": "H130 0.74"}, "bader_charges_e": {"H130": 0.0, "H131": 0.0}, "homo_lumo_gap_eV": {"r²SCAN+rVV10": 10.91, "HSE06-D3(BJ)": 11.49}}, "the bound molecule": {"bonded_neighbours_Å": {"Mo102": "H131 1.75, H130 1.79, N113 1.92, N104 1.95, N122 1.95, O82 2.07", "H130": "H131 0.94, Mo102 1.79", "H131": "H130 0.94, Mo102 1.75"}, "bader_charges_e": {"Mo102": 1.97, "H130": -0.11, "H131": -0.08, "sum over the atoms from the gas": -0.19}, "gap_eV": {"r²SCAN+rVV10": 2.1, "HSE06-D3(BJ)": 3.15}, "dipole_e_Å": 0.81}}, "vibrations": {"method": "r²SCAN+rVV10, harmonic, with imaginary wavenumbers written as negative", "moving_atoms": "H2", "zero_point_energy_less_the_reactants_eV": 0.17, "wavenumbers_per_cm": [2254, 1846, 980, 916, 643, 610]}, "positions_Å": "O82 8.66 4.20 17.54; Mo102 7.63 4.75 19.24; N104 8.08 6.64 19.09; N113 5.88 4.48 18.49; N122 8.88 3.80 20.40; H130 6.79 5.43 20.66; H131 6.70 4.50 20.71"}, "reactions": [{"sort": "transfer of its hydrogen to the fragment's NMe₂", "equation": "Mo(NMe₂)₃* + H₂ → MoH(NMe₂)₂* + HNMe₂", "reacting_bonds": {"where_the_path's_search_began": "at the grafted Mo, with the molecule's hydrogen going straight to the NMe₂", "bonds_to_form": ["H131–N122", "Mo102–H130"], "bonds_to_break": ["H130–H131"], "bonds_free_to_break_or_stay": ["Mo102–N122"]}, "outcome": "One saddle was found on the path.", "values": [{"quantity": "barrier, from the bound molecule to the highest saddle", "eV": {"r²SCAN+rVV10": 1.08, "HSE06-D3(BJ)": 0.94, "optB88-vdW": 1.08, "rev-vdW-DF2": 1.07, "r²SCAN+rVV10 on a finer k-mesh": 1.08}, "agreement": "The slab's 4 methods with dispersion span 0.14 eV, or 13% of r²SCAN+rVV10's value."}, {"quantity": "energy of the highest saddle, from the reactants apart", "eV": {"r²SCAN+rVV10": 0.85, "HSE06-D3(BJ)": 0.95, "optB88-vdW": 0.96, "rev-vdW-DF2": 0.91, "r²SCAN+rVV10 on a finer k-mesh": 0.84}, "agreement": "The slab's 4 methods with dispersion agree on the sign, and span 0.11 eV, or 13% of r²SCAN+rVV10's value."}, {"quantity": "reaction energy with all the products on the surface, from the reactants apart", "eV": {"r²SCAN+rVV10": -0.09, "HSE06-D3(BJ)": -0.12, "optB88-vdW": 0.01, "rev-vdW-DF2": 0.03, "r²SCAN+rVV10 on a finer k-mesh": -0.1}, "agreement": "The slab's 4 methods with dispersion lie on both sides of zero, and span 0.15 eV, about a value near zero."}, {"quantity": "reaction energy with the by-product in the gas, from the reactants apart", "eV": {"r²SCAN+rVV10": 0.76, "HSE06-D3(BJ)": 0.77, "optB88-vdW": 0.81, "rev-vdW-DF2": 0.73, "r²SCAN+rVV10 on a finer k-mesh": 0.76}, "agreement": "The slab's 4 methods with dispersion agree on the sign, and span 0.08 eV, or 11% of r²SCAN+rVV10's value."}, {"quantity": "desorption energy of the by-product, which includes the surface's relaxation afterwards, with no barrier searched for", "eV": {"r²SCAN+rVV10": 0.85, "HSE06-D3(BJ)": 0.89, "optB88-vdW": 0.8, "rev-vdW-DF2": 0.69, "r²SCAN+rVV10 on a finer k-mesh": 0.85}, "agreement": "The slab's 4 methods with dispersion agree on the sign, and span 0.20 eV, or 24% of r²SCAN+rVV10's value."}], "notes": ["HSE06-D3(BJ)'s values are less sure, since the program warned of the path's end (dispersion reference change)."], "states": [{"state": "the path's start", "is": "a minimum", "energy_eV": -0.23, "lengths_Å": {"H131–N122": 2.31, "Mo102–H130": 1.79, "H130–H131": 0.94, "Mo102–N122": 1.95}, "bonded_neighbours_Å": {"Mo102": "H131 1.75, H130 1.79, N113 1.92, N104 1.95, N122 1.95, O82 2.07", "N122": "C121 1.44, C123 1.46, Mo102 1.95", "H130": "H131 0.94, Mo102 1.79", "H131": "H130 0.94, Mo102 1.75"}, "bader_charges_e": {"Mo102": 1.97, "N122": -1.15, "H130": -0.11, "H131": -0.08, "sum over the atoms from the gas": -0.19}, "gap_eV": {"r²SCAN+rVV10": 2.1, "HSE06-D3(BJ)": 3.15}, "dipole_e_Å": 0.81, "other_bonds_since_the_reactants": "Mo102–H131 formed"}, {"state": "the saddle", "is": "a saddle", "energy_eV": 0.85, "lengths_Å": {"H131–N122": 1.38, "Mo102–H130": 1.88, "H130–H131": 1.01, "Mo102–N122": 2.08}, "angles_deg": {"H130–H131–N122": 148, "Mo102–N122–H131": 63, "H131–H130–Mo102": 75, "N122–Mo102–H130": 70}, "imaginary_wavenumber_per_cm": 1168, "bonded_neighbours_Å": {"Mo102": "H130 1.88, H131 1.90, N113 1.89, N104 1.92, N122 2.08, O82 2.06", "N122": "C121 1.45, C123 1.45, Mo102 2.08", "H130": "Mo102 1.88", "H131": "Mo102 1.90"}, "bader_charges_e": {"Mo102": 1.87, "N122": -1.17, "H130": -0.35, "H131": 0.29}, "gap_eV": {"r²SCAN+rVV10": 1.12, "HSE06-D3(BJ)": 2.23}, "dipole_e_Å": 0.79}, {"state": "the path's end", "is": "a minimum", "energy_eV": -0.09, "lengths_Å": {"H131–N122": 1.01, "Mo102–H130": 1.73, "H130–H131": 2.22, "Mo102–N122": 2.27}, "bonded_neighbours_Å": {"Mo102": "H130 1.73, N113 1.88, N104 1.91, N122 2.27, O82 2.09", "N122": "H131 1.01, C121 1.47, C123 1.48, Mo102 2.27", "H130": "Mo102 1.73", "H131": "N122 1.01"}, "bader_charges_e": {"Mo102": 1.78, "N122": -1.08, "H130": -0.42, "H131": 0.39}, "gap_eV": {"r²SCAN+rVV10": 0.75, "HSE06-D3(BJ)": 1.78}, "dipole_e_Å": 0.78}, {"state": "the surface after the step", "is": "a minimum", "lengths_Å": {"Mo102–H130": 1.69}, "bonded_neighbours_Å": {"Mo102": "H130 1.69, N104 1.89, N113 1.90, O82 1.92", "H130": "Mo102 1.69"}, "bader_charges_e": {"Mo102": 1.7, "H130": -0.33}, "gap_eV": {"r²SCAN+rVV10": 1.65, "HSE06-D3(BJ)": 2.67}, "band_edges_from_the_vacuum_eV": {"r²SCAN+rVV10": {"highest_filled": -4.27, "lowest_empty": -2.63}, "HSE06-D3(BJ)": {"highest_filled": -5.0, "lowest_empty": -2.33}}, "dipole_e_Å": 0.56}, {"state": "the leaving gas", "is": "a molecule of C₂H₇N", "lengths_Å": {"H131–N122": 1.01}, "bonded_neighbours_Å": {"N122": "H131 1.01, C121 1.45, C123 1.45", "H131": "N122 1.01"}, "bader_charges_e": {"N122": -1.03, "H131": 0.34}, "homo_lumo_gap_eV": {"r²SCAN+rVV10": 5.15, "HSE06-D3(BJ)": 5.6}}], "vibrations_at_its_top": {"method": "r²SCAN+rVV10, harmonic, with imaginary wavenumbers written as negative", "moving_atoms": "C2H8MoN", "zero_point_energy_less_the_reactants_eV": 0.12, "wavenumbers_per_cm": [3089, 3060, 3027, 3018, 2969, 2961, 1842, 1745, 1505, 1485, 1478, 1467, 1448, 1426, 1273, 1235, 1177, 1140, 1098, 1070, 982, 912, 607, 520, 337, 329, 307, 240, 219, 201, 185, 159, 78, 60, 51, -1174]}, "positions_Å": {"the saddle": "O82 8.55 4.16 17.55; Mo102 7.49 4.59 19.26; N104 8.07 6.42 19.32; N113 5.71 4.59 18.61; C121 8.28 1.98 20.68; N122 8.73 3.31 20.33; C123 10.16 3.43 20.12; H124 7.24 2.02 21.00; H125 8.88 1.57 21.50; H126 8.34 1.30 19.83; H127 10.43 4.47 19.90; H128 10.48 2.82 19.26; H129 10.71 3.11 21.01; H130 7.06 4.69 21.09; H131 7.91 4.16 21.06", "the surface after the step": "O82 8.95 4.06 17.54; Mo102 7.61 4.95 18.59; N104 8.26 6.70 18.93; N113 5.71 5.10 18.58; H130 7.63 3.90 19.91"}}], "rates": {"about": "Rates are by transition-state theory, from each named method's energies on r²SCAN+rVV10's structures, with a value for each temperature. The spread is the range of the methods' logarithms. rev-vdW-DF2 and optB88-vdW are close kin, so their agreement shows little. Gases are ideal, with their translation, rigid rotation, symmetry number and spin. Calculated vibrations are r²SCAN+rVV10's harmonic ones, of the whole molecule and of the surface's light atoms that it engages. A small imaginary one counts as real, and any under 50 cm⁻¹ is raised to that. Every site is taken to cover 0.2 nm², to match the calculated one, to ignore its neighbours and to trap each molecule that strikes it while it's empty. Desorption follows from that by detailed balance. “At once” marks a constant over kT/h, about 10¹³ s⁻¹, where this theory fails and no spread is given. A reaction's rate is how fast an unreacted site is converted for good, if that were its only reaction. A product can fall back until its by-product leaves, or until a further step uses it up, which is assumed to take a second. Only the time that a site spends unreacted is counted, so a rate can exceed that step's. The rate includes the wait for a molecule, so it can't exceed the collisions, and methods that all reach that limit may still differ on the barrier. Tunnelling, other conformers and a weakly bound molecule's free gliding are left out, so the spread isn't the whole error. These are single steps on an ideal face, and not rates of growth.", "celsius": [150, 250, 350, 450], "gas_pressure_Pa": 10, "log10_collisions_with_a_site_per_second": [5.3, 5.2, 5.2, 5.1], "the_whole_molecule": {"vibrations": "calculated", "entropy_of_adsorption_J_per_mol_K_at_250_C_and_1_bar": -132, "desorption": {"log10_rate_constant_per_second": {"r²SCAN+rVV10": ["at once", "at once", "at once", "at once"], "rev-vdW-DF2": ["at once", "at once", "at once", "at once"], "optB88-vdW": ["at once", "at once", "at once", "at once"], "HSE06-D3(BJ)": ["at once", "at once", "at once", "at once"]}}, "log10_share_of_sites_taken_if_it_did_not_react": {"r²SCAN+rVV10": [-9.0, -9.4, -9.6, -9.8], "rev-vdW-DF2": [-9.9, -10.1, -10.2, -10.3], "optB88-vdW": [-10.3, -10.4, -10.5, -10.5], "HSE06-D3(BJ)": [-11.8, -11.6, -11.5, -11.4], "spread": [2.8, 2.2, 1.9, 1.6]}}, "reactions": [{"equation": "Mo(NMe₂)₃* + H₂ → MoH(NMe₂)₂* + HNMe₂", "vibrations": "calculated", "over_its_transition_state_from_the_bound_molecule": {"log10_prefactor_per_second_at_250_C": 13.3, "arrhenius_activation_energy_eV_at_250_C": {"r²SCAN+rVV10": 1.06, "rev-vdW-DF2": 1.05, "optB88-vdW": 1.06, "HSE06-D3(BJ)": 0.92}, "log10_rate_constant_per_second": {"r²SCAN+rVV10": [0.7, 3.1, 4.7, 5.9], "rev-vdW-DF2": [0.8, 3.2, 4.8, 6.0], "optB88-vdW": [0.7, 3.1, 4.7, 5.9], "HSE06-D3(BJ)": [2.3, 4.4, 5.8, 6.9], "spread": [1.6, 1.3, 1.1, 1.0]}}, "log10_reverse_rate_constant_per_second": {"r²SCAN+rVV10": [4.1, 5.9, 7.1, 8.0], "rev-vdW-DF2": [4.9, 6.5, 7.7, 8.5], "optB88-vdW": [4.1, 5.9, 7.1, 8.0], "HSE06-D3(BJ)": [2.6, 4.7, 6.1, 7.1], "spread": [2.3, 1.8, 1.6, 1.4]}, "desorption_of_its_by_product": {"log10_prefactor_per_second_at_250_C": 17.1, "arrhenius_activation_energy_eV_at_250_C": {"r²SCAN+rVV10": 0.71, "rev-vdW-DF2": 0.56, "optB88-vdW": 0.66, "HSE06-D3(BJ)": 0.75}, "log10_rate_constant_per_second": {"r²SCAN+rVV10": [8.6, 10.2, 11.3, 12.1], "rev-vdW-DF2": [10.4, 11.7, 12.6, 13.1], "optB88-vdW": [9.2, 10.7, 11.7, 12.4], "HSE06-D3(BJ)": [8.1, 9.8, 11.0, 11.8], "spread": [2.3, 1.9, 1.6, 1.3]}}, "log10_chance_that_a_colliding_molecule_reacts_before_it_leaves": {"r²SCAN+rVV10": [-13.6, -11.5, -10.1, -9.1], "rev-vdW-DF2": [-14.3, -12.1, -10.5, -9.4], "optB88-vdW": [-14.8, -12.5, -10.9, -9.8], "HSE06-D3(BJ)": [-14.8, -12.5, -10.9, -9.7], "spread": [1.2, 1.0, 0.8, 0.7]}, "log10_rate_per_site_per_second": {"r²SCAN+rVV10": [-8.4, -6.3, -4.9, -3.9], "rev-vdW-DF2": [-9.0, -6.8, -5.4, -4.3], "optB88-vdW": [-9.6, -7.3, -5.7, -4.6], "HSE06-D3(BJ)": [-9.5, -7.2, -5.7, -4.6], "spread": [1.2, 1.0, 0.8, 0.7]}}]}, "notes_on_the_results": {"doubts": ["The fragment is taken as given. By r²SCAN+rVV10 at 250 °C and 10 Pa it forms at 10^4.1 s⁻¹ for each site.", "The bound molecule has a bond far longer than in the gas (H–H, by 27%), so it's only loosely called whole.", "D3's coefficients for Mo switch near these structures, by a step of about 0.09 eV for each such atom, so HSE06-D3(BJ)'s values are less sure."]}, "run_times": ["r²SCAN+rVV10 relaxation, with the learned potential PET-MAD choosing the steps, 7 runs (121 to 131 atoms): 69 to 516 s each on 16 vCPUs (AMD EPYC, Intel Xeon).", "r²SCAN+rVV10 single point, with a search for lower electronic states, 11 runs (121 to 131 atoms): 228 to 901 s each on 16 vCPUs (AMD EPYC, Intel Xeon).", "r²SCAN+rVV10 relaxation of a molecule in the DFT code, with the learned potential PET-MAD choosing the steps, 2 runs (2 to 10 atoms): 13 to 20 s each on 8 vCPUs (AMD EPYC).", "r²SCAN+rVV10 single point of a molecule in the DFT code, with a search for lower electronic states, 4 runs (2 to 10 atoms): 18 to 61 s each on 8 vCPUs (AMD EPYC, Intel Xeon).", "search for the step's paths with the learned potential PET-MAD and D3(BJ) (131 atoms): 2,463 s on 16 vCPUs (Intel Xeon).", "first guesses at the step's saddles with the learned potential PET-MAD and D3(BJ) (131 atoms): 407 s on 16 vCPUs (Intel Xeon).", "searches for saddles and their ends with a learned potential, and not DFT, 3 runs (131 atoms): 23 to 369 s each on one shared H100.", "turning groups about their bonds, with no energies: 3 s on 4 vCPUs (Intel Xeon).", "checks of the proposed structures with the learned potential PET-MAD and D3(BJ) (131 atoms): 856 s on 8 vCPUs (Intel Xeon).", "r²SCAN+rVV10 search for saddles and their ends in the DFT code, with the learned potential PET-MAD choosing the steps (131 atoms): 7,272 s on 32 vCPUs (Intel Xeon).", "anneals by molecular dynamics, and relaxations with a learned potential, and not DFT (121 atoms): 43 s on one shared H100.", "rev-vdW-DF2 single point of a molecule in the DFT code, with a search for lower electronic states, 2 runs (2 to 10 atoms): 10 to 17 s each on 8 vCPUs (AMD EPYC).", "optB88-vdW single point of a molecule in the DFT code, with a search for lower electronic states, 2 runs (2 to 10 atoms): 10 to 51 s each on 8 vCPUs (AMD EPYC).", "HSE06-D3(BJ) single point of a molecule in the DFT code, with a search for lower electronic states, 2 runs (2 to 10 atoms): 9 to 19 s each on 8 vCPUs (AMD EPYC).", "rev-vdW-DF2 single point, with a search for lower electronic states (129 atoms): 213 s on 16 vCPUs (Intel Xeon).", "optB88-vdW single point, with a search for lower electronic states (129 atoms): 520 s on 16 vCPUs (Intel Xeon).", "HSE06-D3(BJ) single point, with a search for lower electronic states (129 atoms): 1,659 s on 16 vCPUs (AMD EPYC).", "rev-vdW-DF2 single points on 4 structures in the DFT code, with a search for lower electronic states (131 atoms): 1,441 s on 16 vCPUs (Intel Xeon).", "optB88-vdW single points on 4 structures in the DFT code, with a search for lower electronic states (131 atoms): 1,356 s on 16 vCPUs (Intel Xeon).", "HSE06-D3(BJ) single points on 4 structures in the DFT code, with a search for lower electronic states (131 atoms): 10,672 s on 16 vCPUs (Intel Xeon).", "r²SCAN+rVV10 single points on 4 structures in the DFT code, with a search for lower electronic states (131 atoms): 11,052 s on 16 vCPUs (Intel Xeon).", "r²SCAN+rVV10 force constants by finite differences in the DFT code, 6 runs (121 to 131 atoms): 131 to 2,333 s each on 16 vCPUs (AMD EPYC, Intel Xeon).", "r²SCAN+rVV10 force constants by finite differences in the DFT code, 2 runs (2 to 10 atoms): 25 to 370 s each on 8 vCPUs (AMD EPYC, Intel Xeon)."]}